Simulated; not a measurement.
{"formula": "Sc2ZrAl5", "space_group": "I4/mmm", "property": "Bader charges", "method": {"name": "r²SCAN, with Bader's analysis of the density", "program": "our DFT code", "known_error": "In our tests on over 100 crystals, our DFT code's and VASP's mean charges of an element differed by 0.01 e in the median, and by about 0.3 e at most, in perchlorates, where our DFT code's match a calculation with all the electrons."}, "notes": ["Sites are numbered by element in the order of the structure's list, and are given only where an element's atoms differ by 0.05 e or more.", "A Bader charge is not an oxidation state: in a salt it's usually smaller, and in an alloy it also counts how the atoms share the space.", "Our own script averages the atoms' charges, and gives any maximum of the density on a bond between two like atoms of a non-metal or metalloid to those atoms.", "Electrons between the atoms, as in an electride, count as an atom's unless the density has a maximum there."], "caution": "The crystal's structure or ground state is in some doubt; see the notes after the results.", "values": {"mean_charges_e": {"Sc": 1.18, "Zr": 0.88, "Al": -0.65}, "charges_of_unlike_sites_e": {"Al1": -0.32, "Al2": -0.73}, "mean_basin_volumes_Å3": {"Sc": 12.6, "Zr": 16.8, "Al": 20.6}}, "structure": {"cell": {"a": 4.104, "c": 17.201}, "sites": [["Sc", "4e", 0, 0, 0.2392], ["Zr", "2a", 0, 0, 0], ["Al", "2b", 0, 0, 0.5], ["Al", "8g", 0, 0.5, 0.1228]], "relaxed_in": "r²SCAN", "starting_structure": "a calculated one from the Alexandria database"}, "ground_state": {"method": "r²SCAN", "program": "our DFT code", "energy_above_hull_meV_per_atom": 54, "magnetic_order": "ferromagnetic", "kind_of_order_is_decided_in_this_method": false}, "notes_on_the_results": {"notes": ["The remaining notes are on the crystal's structure and ground state.", "The magnetic order is undecided, since the lowest states are too close to rank with confidence. DFT often gives a metal weak moments that the real one lacks, so this one's may not be real."]}, "run_times": {"this_property": ["Our DFT code, r²SCAN single point with Bader charges (8 atoms, 576 k-points, spin-polarised): 43 s on 4 vCPUs (Intel Xeon)."]}}